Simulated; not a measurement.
{"formula": "Na3CoGa3O8", "space_group": "R-3m", "property": "magnetic ordering temperature, exchange couplings and magnons", "method": {"name": "r²SCAN+U (U = 2.3 eV on Co) fit to collinear orders' energies, with a classical Monte Carlo", "program": "The DFT code and UppASD 6.0.2", "known_error": "On oxides and fluorides with a U it was mostly too low, and came within a quarter of the measured ordering temperature for 7 of 9 in our first test but only 1 of 11 in a second, where it gave 0.1 to 2 times the measured one, and it was far too high for a ferromagnetic iodide."}, "notes": ["These values belong to the calculated collinear order, which may well not be the real one, and another order would have others.", "The couplings are from the energies of collinear orders, with the relaxed crystal held. 6 runs were made, in cells of up to 30 atoms. The k-meshes have 30 to 36 points.", "The model leaves out anisotropy, which can hold a collinear order against a small gain.", "The Curie–Weiss temperature is much rougher than an ordering temperature, and can have the wrong sign where couplings compete.", "A coupling's neighbours are the number of such pairs that an atom of its first site has, on average.", "With the same couplings, quantum spins S would have mean-field and Curie–Weiss temperatures (S + 1)/S times as large as these classical ones.", "With a U the couplings and magnons may still be too strong. Classical spins order too low, which can hide that in the temperature.", "The remaining notes are on the crystal's structure and ground state.", "In our tests on oxides, the gap in r²SCAN with a U missed measured ones by 0.5 eV on average, and was about as often too wide as too narrow.", "r²SCAN+U can choose the wrong magnetic order, or give one to a crystal that really has none."], "caution": "Some of these results are doubtful; see the notes after them.", "values": {"curie_temperature_K": null, "mean_field_temperature_K": null, "curie_weiss_temperature_K": -1.6, "model_keeps_the_order": false, "magnon_bandwidth_meV": null, "mean_spins_with_what_they_induce_μB": {"Co": 1.0}, "chief_couplings": [{"pair": "Co–Co", "distance_Å": 5.86, "neighbours": 6, "J_meV": -0.06}, {"pair": "Co–Co", "distance_Å": 6.35, "neighbours": 6, "J_meV": -0.01}, {"pair": "Co–Co", "distance_Å": 8.64, "neighbours": 6, "J_meV": 0.0}]}, "structure": {"cell": {"a": 5.863, "c": 16.106}, "sites": [["Na", "9d", 0.5, 0, 0.5], ["Co", "3a", 0, 0, 0], ["Ga", "9e", 0.5, 0, 0], ["O", "6c", 0, 0, 0.2684], ["O", "18h", 0.1592, 0.8408, 0.0625]], "relaxed_in": "r²SCAN+U (U = 2.3 eV on Co)", "starting_structure": "a calculated one from the Alexandria database"}, "ground_state": {"method": "r²SCAN+U", "program": "dft", "energy_above_hull_meV_per_atom": 17, "magnetic_order": "ferromagnetic", "kind_of_order_is_decided_in_this_method": false}, "notes_on_the_results": {"notes": ["They are fitted to E = −Σ J e·e over pairs of unit vectors, so a positive J favours parallel spins. There are 3 couplings, out to 8.6 Å, which take in those of longer bonds. They have as many terms as there are energies, so nothing tests the fit. One of the orders lies 0.27 meV per spin below the calculated order.", "All of one atom's couplings add up to: Co −0.41 meV.", "Cooled in UppASD, the model ends in a spiral or canted state, 0.30 meV per spin below this order. In that state the Co–Co pairs at 5.86 Å that are parallel in this order have a mean cosine of −0.50, and the Co–Co pairs at 6.35 Å that are parallel in this order have a mean cosine of −0.04.", "In a classical Monte Carlo (UppASD) the cooled state orders at 0.23 K, against 0.72 K in mean field. Since that state isn't the collinear order that was calculated, neither of its temperatures is given as a value. In one direction the order has next to no stiffness, so the Monte Carlo's figure depends much on the shape of the sample that was simulated, and isn't given as a value.", "The remaining notes are on the crystal's structure and ground state.", "The magnetic order is undecided, since the lowest states are too close to rank with confidence.", "The gap depends on the order: in r²SCAN+U and on the same k-points, another state, with opposed spins and no net moment, has a gap that is 0.18 eV wider."]}, "run_times": {"this_property": ["r²SCAN+U single point, 4 runs (30 atoms, spin-polarised): from 10 s (30 k-points) to 15 s (36 k-points) on 16 vCPUs (Intel Xeon), summing to 55 s.", "r²SCAN+U single point, 2 runs (30 atoms, 32 k-points, spin-polarised): 28 to 36 s each on 4 vCPUs (Intel Xeon).", "UppASD, classical Heisenberg Monte Carlo temperature scan with the model's ground state (1 spin and 9 couplings per cell, supercells of some thousands of spins): 1.9 min on 16 vCPUs (AMD EPYC).", "Together these used 49 vCPU-minutes."]}}